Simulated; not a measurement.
{"formula": "Tl3UPu2Te6", "space_group": "C2/m", "property": "band gap", "method": {"name": "HSE06, without phonons or spin–orbit coupling", "program": "dft", "known_error": "We have no test on such magnets, and in our tests on four magnetic dioxides of actinides HSE06 missed the measured gap by 0.3 eV on average."}, "notes": ["Whether the gap is direct is judged in the zone of the magnetic cell, which is twice as large as the crystal's primitive cell and folds its bands.", "Spin–orbit coupling, which is left out, may narrow this gap.", "In our tests on 202 insulators with thallium, it took 0.15 eV off the gap in the median, and up to 1.0.", "HSE06 with spin–orbit coupling isn't set up here for magnets.", "The remaining notes are on the crystal's structure and ground state.", "A partly filled 5f shell has several states in r²SCAN, and a calculation can end in one that is up to 0.1 eV per atom above the lowest, with another gap and another ranking of the magnetic orders. In our tests, r²SCAN's volumes for metals with moments on uranium, plutonium or americium ran from 6% too small to 15% too large.", "The ground state's moments on uranium and plutonium are the spins alone, without the orbital moments that spin–orbit coupling brings. The real moments on uranium and plutonium, and their order, may be quite different, and in many such metals they vanish.", "r²SCAN+rVV10 can choose the wrong magnetic order, or give one to a crystal that really has none."], "caution": "Some of these results are doubtful; see the notes after them.", "values": {"band_gap_eV": 1.34, "gap_type": "indirect, but nearly direct", "least_direct_gap_eV": 1.36, "band_gap_with_spin_orbit_eV": null}, "structure": {"cell": {"a": 7.784, "b": 13.642, "c": 8.47, "beta": 108.14}, "sites": [["Tl", "2a", 0, 0, 0], ["Tl", "4g", 0, 0.3328, 0], ["U", "2d", 0, 0.5, 0.5], ["Pu", "4h", 0, 0.167, 0.5], ["Te", "4i", 0.2405, 0, 0.7191], ["Te", "8j", 0.24, 0.334, 0.7198]], "relaxed_in": "r²SCAN+rVV10", "starting_structure": "a calculated one from the Alexandria database"}, "ground_state": {"method": "r²SCAN+rVV10", "program": "dft", "energy_above_hull_meV_per_atom": 0, "band_gap_eV": 0.07, "band_gap_with_spin_orbit_eV": 0.0, "magnetic_order": "antiferromagnetic", "kind_of_order_is_decided_in_this_method": false}, "notes_on_the_results": {"notes": ["HSE06's state is the lower of two that were found with the d or f orbitals filled differently, by 2 meV per atom.", "The remaining notes are on the crystal's structure and ground state.", "The magnetic order is undecided, since the lowest states are too close to rank with confidence."]}, "run_times": {"this_property": ["HSE06 single point with band energies, 2 runs (24 atoms, 12 k-points, bands at 7 k-points, spin-polarised): 77 min to 2.4 h each on 32 vCPUs (Intel Xeon).", "PBEsol+U single point, with its SCF unconverged (24 atoms, 4 k-points, spin-polarised): 3.9 min on 4 vCPUs (Intel Xeon).", "PBEsol+U single point, 2 runs (24 atoms, 4 k-points, spin-polarised): 74 s to 23 min each on 4 vCPUs (Intel Xeon).", "PBEsol+U search for the lowest filling of the orbitals (24 atoms, 4 k-points, spin-polarised, light settings): 17 min on 16 vCPUs (Intel Xeon).", "Together these used 126 vCPU-hours."]}}